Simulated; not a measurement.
{"formula": "WC", "space_group": "P-6m2", "property": "core-level binding energy in X-ray photoemission", "of": {"line": "C 1s"}, "method": {"name": "HSE06 without the valence electrons' spin–orbit coupling, with a core electron lifted to the Fermi level on one atom in a supercell of 54 atoms, and the valence electrons relaxed (ΔSCF)", "program": "dft", "known_error": "In our tests without moments, this calculation in HSE06 missed 25 measured lines of B to Ti by 0.45 eV on average, mostly on the low side."}, "notes": ["The energies are the calculation's own, with no measured line to set their scale. In the supercell, the DFT code's search for a lower state of the electrons was off. Satellites, vibrations and surfaces are left out."], "structure": {"cell": {"a": 2.912, "c": 2.836}, "sites": [["W", "1a", 0, 0, 0], ["C", "1d", "1/3", "2/3", 0.5]], "relaxed_in": "r²SCAN", "starting_structure": "a measured one from the Crystallography Open Database"}, "values": {"binding_energy_from_the_fermi_level_eV": 282.16, "counted_from": "the Fermi level"}, "ground_state": {"method": "r²SCAN", "program": "dft", "energy_above_hull_meV_per_atom": 0, "magnetic_order": "none"}, "notes_on_the_results": {"notes": ["The same calculation in plain r²SCAN gives 282.45 eV. Part of that difference is the core's own, and alike in all of the element's crystals."]}, "run_times": {"this_property": ["HSE06 single point (2 atoms, 12×12×12 k-mesh): 27 s on 16 vCPUs (AMD EPYC).", "HSE06 ΔSCF core-level binding energy from a ground state and a spin-polarised core-hole run (54 atoms, 4×4×4 k-mesh): 14 min on 32 vCPUs (AMD EPYC).", "r²SCAN single point (2 atoms, 12×12×12 k-mesh): 3 s on 4 vCPUs (AMD EPYC).", "r²SCAN ΔSCF core-level binding energy from a ground state and a spin-polarised core-hole run (54 atoms, 4×4×4 k-mesh): 83 s on 16 vCPUs (AMD EPYC).", "Together these used 7.9 vCPU-hours."]}}